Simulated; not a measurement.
{"formula": "Li3Mg5PbBi3", "space_group": "R3m", "property": "Bader charges", "method": {"name": "r²SCAN+rVV10, with Bader's analysis of the density", "program": "our DFT code", "known_error": "In our tests on over 100 crystals, our DFT code's and VASP's mean charges of an element differed by 0.01 e in the median, and by about 0.3 e at most, in perchlorates, where our DFT code's match a calculation with all the electrons."}, "notes": ["A Bader charge is not an oxidation state: in a salt it's usually smaller, and in an alloy it also counts how the atoms share the space.", "Our own script averages the atoms' charges, and gives any maximum of the density on a bond between two like atoms of a non-metal or metalloid to those atoms.", "The values leave out spin–orbit coupling.", "The remaining notes are on the crystal's structure and ground state.", "The ground state's two gaps alone don't show whether spin–orbit coupling has inverted the bands.", "Without spin–orbit coupling, the gap in r²SCAN+rVV10 of a compound of Pb, Bi or Po can be far wider than the real one, as it is in PbTe and Bi₂Te₃.", "With spin–orbit coupling a gap in r²SCAN+rVV10 is usually too narrow, unless the bands are inverted, so it needn't be nearer the real one than the gap without."], "structure": {"cell": {"a": 4.785, "c": 46.968}, "sites": [["Li", "3a", 0, 0, 0], ["Li", "3a", 0, 0, 0.25], ["Li", "3a", 0, 0, 0.4999], ["Mg", "3a", 0, 0, 0.1239], ["Mg", "3a", 0, 0, 0.3742], ["Mg", "3a", 0, 0, 0.6248], ["Mg", "3a", 0, 0, 0.7483], ["Mg", "3a", 0, 0, 0.8754], ["Pb", "3a", 0, 0, 0.0618], ["Bi", "3a", 0, 0, 0.3117], ["Bi", "3a", 0, 0, 0.5621], ["Bi", "3a", 0, 0, 0.8128]], "relaxed_in": "r²SCAN+rVV10", "starting_structure": "a calculated one from the Materials Project"}, "values": {"mean_charges_e": {"Li": 0.87, "Mg": 1.51, "Pb": -2.97, "Bi": -2.4}, "mean_basin_volumes_Å3": {"Li": 4.2, "Mg": 8.5, "Pb": 62.9, "Bi": 64.1}}, "ground_state": {"method": "r²SCAN+rVV10", "program": "our DFT code", "energy_above_hull_meV_per_atom": 6, "magnetic_order": "none"}, "run_times": {"this_property": ["Our DFT code, r²SCAN+rVV10 single point with Bader charges (12 atoms, 128 k-points): 51 s on 4 vCPUs (Intel Xeon)."]}}